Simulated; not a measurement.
{"material": "amorphous Si₇₅H₂₀C₅ at 2.280 g/cm³", "family": "covalent amorphous films", "design": {"base": "Si", "second": "C", "second_percent": 5, "third": "H", "third_percent": 20, "fourth": null, "fourth_percent": 0, "packing": 101}, "nominal_atomic_percent": {"C": 5.0, "H": 20.0, "Si": 75.0}, "method": "One cell of this glass, which learned potentials quenched from the melt and DFT then relaxed. One cell's values scatter about the glass's. Springs hindered gas molecules from forming while it was hot, and where there is Si they also hinder any O from bonding to C or H. The density is an input. So fast a quench leaves far more dangling bonds than a real film has, and the composition may really crystallise or unmix. VASP then calculated the cells in r²SCAN+rVV10 at one k-point, without spin. A cell counts as relaxed if no force is over 0.15 eV/Å. A learned potential proposes how the ions follow a strain or a field, and directions in which it slides are pinned. That can leave one cell's modulus a fifth too high. The moduli are Voigt's averages, an upper bound. Neighbours are counted within 0.4 Å of the sum of their covalent radii but not across four-membered rings, and their means are over the atoms other than hydrogen. The mean bond length averages each kind of bond's median, and leaves out bonds to hydrogen. The formation energy is from the elements' crystals and molecules, whose runs had their own cutoff and k-meshes, with no correction. The electrons' responses are plain r²SCAN's. The spectrum is of independent electrons on a finer mesh, with the empty bands raised by HSE06's shift. The index is at 633 nm, from ε∞ in a finite field, with that spectrum's dispersion. A defect's absorption can pull a cell's index below √ε∞.", "check_against_measurements": {"summary": "Against measurements on deposited films, at their measured densities, this method's mean error, and its root-mean-square error in a change, were: Young's modulus 15% high and 31% (9 cases, and 4 with no value); index 31% high and 76% (10 cases, and 7 with no value); dielectric constant κ 4% low and 23% (13 cases, and 1 with no value). Over amorphous materials of all sorts, they were 1% high and 2% for 50 bond lengths, and 1% high and 13% for 53 coordination numbers. The index did no better than predicting no change. No formation energy or thermal conductivity was compared.", "properties": {"Young's modulus": {"bar": "missed, with an error in a change of 31%, against a bar of 22% and 143% for predicting no change", "least_change_taken_as_resolved": "37%"}, "dielectric constant κ": {"bar": "missed, with an error in a change of 23%, against a bar of 15% and 40% for predicting no change", "least_change_taken_as_resolved": "27%"}, "mean bond length": {"bar": "missed, with an error in a change of 2.7% among films, against a bar of 2% and 22% for predicting no change", "least_change_taken_as_resolved": "4%"}, "mean coordination number": {"bar": "missed, with an error in a change of 13% (15% among films), against a bar of 10% and 69% for predicting no change", "least_change_taken_as_resolved": "17%"}}, "failed": {"refractive index": "an error in a change of 76%, against a bar of 3.5% and 18% for predicting no change"}}, "caution": "Some of these results are doubtful; see the notes after them.", "atoms_in_the_cell": {"C": 6, "H": 24, "Si": 90}, "density_g_per_cm3": 2.28, "youngs_modulus_gpa": 96.923, "mean_coordination": 4.021, "mean_bond_length_angstrom": 2.3, "formation_energy_ev_per_atom": 0.228, "pressure_gpa": 4.294, "bulk_modulus_gpa": 73.332, "shear_modulus_gpa": 37.869, "hse06_gap_between_levels_at_gamma_ev": 0.139, "failures": ["It gave no response to a field. Its gap in r²SCAN is under 0.25 eV, which is too narrow for a finite field."], "structure_from_the_learned_potential": {"cubic_cell_side_angstrom": 12.41, "positions_angstrom": {"C": [[7.397, 5.695, 2.643], [2.071, 6.354, 11.988], [0.319, 9.114, 12.065], [5.885, 8.097, 3.25], [1.319, 9.881, 0.143], [1.696, 3.332, 9.999]], "H": [[0.338, 8.81, 11.013], [12.319, 5.672, 9.873], [2.125, 4.416, 1.404], [1.963, 1.435, 11.955], [1.813, 2.256, 10.013], [0.738, 3.588, 9.557], [9.662, 7.859, 10.149], [2.52, 7.278, 12.335], [1.839, 0.166, 10.11], [4.68, 4.406, 9.132], [1.912, 5.546, 8.915], [1.778, 6.453, 10.95], [2.489, 3.771, 9.407], [2.773, 5.531, 12.092], [0.092, 4.573, 12.367], [1.756, 3.72, 11.011], [4.088, 2.816, 1.207], [1.301, 3.941, 7.336], [1.41, 0.692, 7.835], [2.678, 2.596, 7.511], [4.297, 1.145, 2.861], [5.292, 3.954, 11.437], [4.228, 2.564, 10.688], [1.182, 6.163, 0.169]], "Si": [[4.298, 0.081, 6.287], [4.534, 10.707, 7.642], [4.811, 8.766, 6.452], [10.518, 3.476, 2.16], [6.435, 6.523, 4.086], [11.966, 8.887, 2.948], [10.296, 2.757, 10.836], [4.397, 11.841, 10.941], [8.339, 9.796, 6.324], [4.686, 7.457, 10.209], [8.048, 3.587, 8.541], [10.819, 12.138, 2.337], [2.618, 11.834, 4.842], [10.601, 0.079, 7.001], [9.042, 3.909, 5.161], [9.449, 6.468, 10.664], [11.363, 12.09, 9.192], [7.784, 0.944, 0.589], [7.203, 4.287, 6.536], [5.514, 2.746, 6.12], [0.634, 6.785, 6.379], [11.573, 1.38, 5.383], [0.709, 4.458, 6.074], [11.066, 3.39, 6.332], [10.247, 9.18, 7.51], [8.38, 10.159, 4.027], [4.556, 7.37, 2.136], [0.6, 1.358, 0.126], [9.851, 10.396, 9.556], [0.633, 0.183, 2.097], [5.023, 3.373, 2.219], [1.162, 1.12, 4.196], [2.679, 8.547, 9.629], [8.07, 2.639, 11.528], [10.368, 3.477, 8.593], [5.978, 5.407, 1.447], [8.276, 12.016, 7.023], [2.112, 6.797, 8.162], [9.657, 9.834, 11.85], [5.778, 7.427, 12.283], [4.152, 6.607, 7.038], [2.747, 6.755, 3.489], [10.525, 7.029, 3.589], [11.637, 5.462, 2.305], [6.43, 11.473, 4.026], [11.136, 0.646, 11.276], [4.339, 5.73, 4.878], [6.577, 8.662, 9.577], [7.543, 6.531, 6.111], [7.38, 8.855, 2.412], [7.15, 1.711, 9.639], [10.658, 10.511, 3.93], [8.101, 1.82, 4.34], [9.742, 6.24, 5.587], [5.331, 5.731, 8.868], [2.872, 9.979, 11.528], [8.698, 6.97, 2.099], [11.533, 10.539, 6.12], [11.733, 3.319, 0.142], [4.897, 12.257, 2.416], [8.378, 4.109, 2.83], [4.319, 9.216, 0.768], [3.415, 10.557, 2.988], [7.455, 5.433, 9.855], [1.214, 8.17, 4.585], [4.768, 1.496, 9.814], [10.996, 5.603, 9.198], [5.836, 12.16, 0.323], [6.498, 9.952, 0.545], [7.928, 11.912, 9.275], [10.974, 6.986, 7.361], [5.888, 10.824, 9.491], [10.308, 6.456, 0.499], [6.642, 4.462, 11.798], [9.656, 11.973, 0.355], [3.984, 1.919, 7.658], [4.146, 3.497, 4.386], [1.496, 4.956, 2.634], [5.073, 9.451, 4.256], [7.765, 8.518, 11.554], [11.25, 8.584, 0.644], [10.24, 1.565, 3.505], [1.828, 3.361, 4.312], [6.898, 8.366, 7.296], [1.224, 12.045, 8.872], [7.054, 2.239, 2.359], [1.429, 10.114, 5.916], [1.323, 10.368, 1.948], [6.615, 0.651, 5.751], [2.353, 10.212, 8.069]]}}, "structure_relaxed_by_dft": {"cubic_cell_side_angstrom": 12.41, "positions_angstrom": {"C": [[7.387, 5.702, 2.621], [2.124, 6.316, 12.0], [0.345, 9.082, 12.036], [5.887, 8.103, 3.231], [1.322, 9.896, 0.107], [1.891, 3.403, 10.23]], "H": [[0.393, 8.745, 10.988], [12.367, 5.643, 9.817], [2.117, 4.371, 1.433], [1.911, 1.303, 11.867], [1.888, 2.347, 9.971], [0.923, 3.839, 9.983], [9.669, 7.839, 10.141], [2.623, 7.273, 12.141], [1.842, 0.19, 10.053], [4.752, 4.388, 9.052], [1.893, 5.467, 8.884], [1.761, 6.229, 10.977], [2.672, 3.908, 9.668], [2.822, 5.504, 12.205], [0.137, 4.585, 12.339], [2.088, 3.522, 11.294], [4.114, 2.785, 1.2], [1.226, 3.914, 7.407], [1.368, 0.683, 7.761], [2.664, 2.731, 7.637], [4.183, 1.141, 2.862], [5.251, 3.98, 11.398], [4.324, 2.518, 10.786], [1.275, 6.272, 0.272]], "Si": [[4.194, 0.165, 6.291], [4.473, 10.752, 7.614], [4.742, 8.793, 6.428], [10.51, 3.473, 2.107], [6.426, 6.524, 4.064], [12.006, 8.923, 2.938], [10.272, 2.761, 10.836], [4.413, 11.815, 10.921], [8.332, 9.811, 6.273], [4.725, 7.475, 10.118], [8.05, 3.578, 8.535], [10.797, 12.147, 2.346], [2.577, 11.827, 4.835], [10.544, 0.103, 6.99], [9.029, 3.893, 5.136], [9.477, 6.437, 10.648], [11.33, 12.095, 9.183], [7.765, 0.947, 0.596], [7.211, 4.33, 6.543], [5.515, 2.795, 6.177], [0.634, 6.773, 6.392], [11.562, 1.364, 5.367], [0.697, 4.444, 6.117], [11.045, 3.379, 6.305], [10.224, 9.159, 7.486], [8.35, 10.204, 3.988], [4.527, 7.379, 2.134], [0.575, 1.336, 0.101], [9.834, 10.378, 9.557], [0.612, 0.198, 2.089], [5.04, 3.356, 2.221], [1.141, 1.118, 4.181], [2.686, 8.52, 9.589], [8.039, 2.637, 11.529], [10.369, 3.453, 8.573], [5.948, 5.417, 1.422], [8.218, 12.027, 6.979], [2.121, 6.732, 8.172], [9.664, 9.814, 11.861], [5.757, 7.398, 12.209], [4.149, 6.604, 7.001], [2.736, 6.773, 3.501], [10.513, 7.045, 3.609], [11.628, 5.455, 2.332], [6.378, 11.488, 4.052], [11.089, 0.638, 11.279], [4.342, 5.711, 4.844], [6.621, 8.655, 9.495], [7.541, 6.561, 6.071], [7.381, 8.874, 2.379], [7.16, 1.682, 9.626], [10.641, 10.502, 3.922], [8.081, 1.742, 4.382], [9.735, 6.226, 5.58], [5.367, 5.735, 8.804], [2.878, 9.958, 11.499], [8.696, 6.989, 2.095], [11.499, 10.556, 6.13], [11.76, 3.34, 0.108], [4.855, 12.283, 2.433], [8.378, 4.124, 2.812], [4.356, 9.142, 0.689], [3.396, 10.565, 2.985], [7.469, 5.419, 9.877], [1.188, 8.168, 4.597], [4.768, 1.485, 9.821], [11.02, 5.571, 9.191], [5.806, 12.184, 0.346], [6.488, 9.998, 0.539], [7.916, 11.879, 9.243], [10.966, 6.961, 7.361], [5.873, 10.804, 9.444], [10.31, 6.438, 0.496], [6.607, 4.449, 11.801], [9.623, 11.961, 0.365], [3.944, 1.998, 7.692], [4.138, 3.452, 4.4], [1.493, 4.965, 2.644], [5.048, 9.443, 4.238], [7.712, 8.61, 11.528], [11.277, 8.562, 0.628], [10.221, 1.592, 3.496], [1.809, 3.368, 4.339], [6.854, 8.404, 7.214], [1.19, 12.061, 8.833], [7.082, 2.235, 2.4], [1.381, 10.127, 5.915], [1.322, 10.396, 1.918], [6.503, 0.656, 5.79], [2.309, 10.206, 8.066]]}}, "notes_on_the_results": {"known_limit": "A later test found that the cells of amorphous Si₇₅H₂₀C₅ at 2.280 g/cm³ (a packing of 101) have partly unmixed. On average, Si is 94% of the atoms in a cell's richer half and 59% in the other, where a random mix would give about 82% and 68%. The means over the cells may therefore depend on their size, and needn't be a uniform film's. "}, "run_times": ["melt and quenches on learned NEPs in LAMMPS, and an anneal on PET-MAD-S 1.6, 6 runs (119 to 120 atoms): 3,176 to 5,614 s each on 4 vCPUs (AMD EPYC, Intel Xeon).", "r²SCAN+rVV10 relaxation in VASP, 6 runs (119 to 120 atoms): 429 to 1,180 s each on 16 vCPUs (AMD EPYC, Intel Xeon).", "r²SCAN response to a field in VASP, with no result, 3 runs: 106 to 3,780 s each on 16 vCPUs (AMD EPYC, Intel Xeon).", "r²SCAN+rVV10 elastic constants in VASP, 6 runs (119 to 120 atoms): 834 to 2,376 s each on 16 vCPUs (AMD EPYC).", "HSE06 levels in VASP, 4 runs (119 to 120 atoms): 123 to 148 s each on 16 vCPUs (AMD EPYC, Intel Xeon).", "r²SCAN optical spectrum in VASP, 4 runs (119 to 120 atoms): 680 to 1,256 s each on 16 vCPUs (AMD EPYC, Intel Xeon).", "r²SCAN response to a field in VASP (120 atoms): 1,167 s on 16 vCPUs (Intel Xeon).", "r²SCAN+rVV10 force constants in VASP (120 atoms): 978 s on 16 vCPUs (AMD EPYC)."]}